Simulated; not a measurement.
{"subject": "A step of wet etching: the Y–O bond of Y(OH)₂(H₂O)–OSi(OH)₃, attacked in water by water, with 3 further water molecules", "context": "The cluster is a free molecule that stands for one site of a silicate of Y, with no lattice to hold it. A metal starts with at most four neighbours here, fewer than it has in many solids, and so may react far more easily than its film. Its levels include its uptake of water, which is taken to be fast, so they aren't like for like with a nonmetal's. It can take up only the case's own few waters, which it shares with any second metal, so it may still have too few. The etchant is met in rinses and every aqueous bath. Clusters and etchants are crossed systematically, so this needn't be a workable etch, and one step's rate isn't a film's etch rate.", "cluster_smiles": "O[Si](O)(O)[O:2][Y:1]([OH])([OH])<-[OH2]", "etchant_smiles": "[OH2:3]", "numbered_atoms": "1 is the centre, 2 leaves it, and 3 or an atom like it attacks. Protons on N, O, S and halogens are free to move, so the names are of the starting forms.", "total_charge": 0, "method": {"search": "A learned potential (OrbMol-v2), with a correction for the solvent that we fitted to DFT, searched at random for the complexes, intermediates and saddles, with protons passing directly or by way of the other molecules. It kept only paths on which the named etchant breaks the named bond, though a water may bind the centre too, and which leave the cluster's other bonds whole. So an attack by another of the molecules, on another bond or on a capping group may be faster. It also left out structures with a further bridge to a metal, which can be much lower. Most of that search ran on a quicker network that we taught to copy the potential, which then refined the lowest. A second search tried more of the waters on each metal, and other ways of sharing them and their protons, at the minima and saddles of the likelier paths, and a third did so again at those that then seemed to decide the barrier. DFT converged those that seemed clearly lower, and ωB97M-V chose among them. B3LYP-D4 binds each of a metal's ligands about 10 kJ/mol more weakly than ωB97M-V. That, and its liking for H₃O⁺, were then allowed for in choosing those forms, the paths and the side wells. All structures are closed shells, so no path by way of radicals, or of the solid's own electrons and holes, was searched.", "structures_and_vibrations": "B3LYP-D4 in PySCF, in a C-PCM continuum of water with SMD's radii (but at least 2 Å for metals), then converged the lowest candidates, followed each saddle downhill to both its ends by relaxations in short steps, and gave the vibrations, by differences of its forces. Its basis is def2-SVP on H to F, and def2-TZVP on heavier atoms without the main groups' f functions, with diffuse functions on N, chalcogens and halogens. Every structure, vibration and energy here is from DFT or beyond. ", "energies": "Final energies are single points by PySCF, in the def2-TZVPD basis with density fitting, in SMD's continuum of water at 25 °C, with SMD18's radii for Br and I and at least 2 Å for each metal. Elements past Kr have def2's scalar-relativistic core potentials, and there is no other relativity, no spin–orbit coupling and no counterpoise correction. The second continuum is C-PCM, with 1.2 times the van der Waals radii (1.32 Å for H, and at least 2.4 Å for metals) and no surface tensions. The values in a vacuum are on the same structures. There most ions with two or more negative charges don't bind their last electrons, which only the basis holds in. CCSD(T) is a composite estimate of its basis limit in a vacuum, with ωB97M-V's solvation energy added: Hartree–Fock in quadruple zeta, MP2's correlation extrapolated from triple and quadruple zeta (both by PySCF), and Psi4's DLPNO-CCSD(T) less its local MP2 in triple zeta, with its normal cut-offs, but for a tight one on pairs and looser ones on triples. The bases are jun-cc-pV(n+d)Z for H, B to F and Al to Cl, cc-pwCVnZ for the d block, and aug-cc-pwCVnZ less its highest diffuse shell for the heavier p block, with core potentials from Cu on. The d block's outer cores and the heavier p block's d shells are correlated, and other cores are frozen. On 14 small reactions of ours, the local approximation was 0.014 eV (0.6% of their mean size) from canonical CCSD(T) on average, and at most 0.04 eV (3%), and bound every complex a little too weakly.", "charges_and_bond_orders": "Charges, Wiberg's bond orders (both in intrinsic atomic orbitals) and frontier levels are ωB97M-V's in SMD. Atoms are numbered by their lines in that point's own structure, and angles are in degrees.", "free_energies": "A free energy adds to each method's energy the zero-point and thermal terms of a rigid rotor and harmonic oscillator, with Grimme's free-rotor entropy for soft modes, at 1 mol/L. Each state is the lowest arrangement that was found for it, with no symmetry number or entropy of conformers, so values are for one bond. Changes of conformer and of hydrogen bonds, the moves of protons away from an intermediate's centre or within the reactants' and products' complexes, and a metal's uptake of water are all taken to be fast.", "barriers_and_rates": "The barrier is the largest rise in free energy along the path, from the separate reactants, their complex, or any intermediate that is reached before that rise's top. B3LYP-D4, with estimated thermal terms, judges which minima off the path are so reached. But where such a minimum seemed deep enough to raise the barrier, and its way in lay within about 30 kJ/mol of that top, ωB97M-V at 25 °C settles it for all methods. Every method's barrier is along the path that is lowest by ωB97M-V, which needn't be its own lowest. Rates are Eyring's, with no tunnelling or recrossing. The continuum is that of pure water at 25 °C at every temperature, which is a rough stand-in for a hot or concentrated bath, and its own entropy is counted in the energy. Bringing molecules together costs a gas's entropy here, so a barrier from the separate reactants probably grows too fast with temperature, by roughly 15 kJ/mol in 100 K, and these rates give no reliable activation energy."}, "known_errors": "These calculations missed their check against measurements, in every method. On 31 measured rates of molecules in water, ωB97M-V's barriers are 13 kJ/mol (17%) off on average, which is over a hundredfold in rate. It orders 49 of 53 clearly different pairs of molecules' rates rightly, but its differences are about as far off as the measured ones are large. Against 19 etch rates of Si, Ge and their compounds, each taken as one site's barrier, it's 27 kJ/mol (30%) off, and orders only 16 of 21 clear pairs rightly, so it doesn't predict selectivities. Its 22 activation energies are 30 kJ/mol (51%) too low on average. No molecule tested an oxidation, fluoride's attack on Si, or any bond of Si or Ge but Si–O, and nothing tested HfO₂, ZrO₂, a low-k film or any III–V compound but AlN. For metals, ωB97M-V's barriers are 15 kJ/mol (29%) too low on average for eight exchanges on dissolved Al and Ga. Against nine etch rates of metals' oxides they are 44 (54%) too low, and order only 8 of 14 clear pairs rightly. In our own tests, three new searches in place of the one, with an earlier and less thorough way of following them up, moved 102 barriers by 4 kJ/mol (6%) on average, 13 of them by over 10, and by at most 26. Converging and vibrating the structures again in a triple-zeta basis on every atom moved 21 smaller cases' barriers by 1.2 kJ/mol (1.4%) on average, and by at most 4. The forces leave out the grid's response. Adding it, on a finer grid, moved 34 structures' free energies by 0.3 kJ/mol on average (0.4% of a typical barrier), and by at most 3.", "separate_reactants": {"about": "The zero of every level is the cluster alone at 1 mol/L, and the etchant together with its waters at 13.8 mol/L, which is pure water's 55.3 shared among such clusters, each in the continuum. Its metal has taken up no more water there, so the other levels include any that it then binds.", "cluster": {"centre": "Y6", "centre's_charge": 1.64, "centre's_neighbours": [{"atoms": "Y6–O5", "group": "O(Si), which leaves", "length_ang": 2.156, "bond_order": 0.63, "charge": -1.03, "hydrogen_bonds_accepted": 0}, {"atoms": "Y6–O7", "group": "OH", "length_ang": 2.164, "bond_order": 0.64, "charge": -0.92, "hydrogen_bonds_accepted": 1, "angle_from_the_leaving_atom": 92}, {"atoms": "Y6–O8", "group": "OH", "length_ang": 2.121, "bond_order": 0.77, "charge": -0.94, "hydrogen_bonds_accepted": 0, "angle_from_the_leaving_atom": 112}, {"atoms": "Y6–O9", "group": "OH₂", "length_ang": 2.366, "bond_order": 0.33, "charge": -0.7, "hydrogen_bonds_accepted": 0, "angle_from_the_leaving_atom": 115}], "highest_filled_eV": -10.566, "lowest_empty_eV": 0.45}, "etchant_with_its_waters": {"molecules": "4 H₂O", "highest_filled_eV": -11.552}}, "mechanism": "hydrolysis, in which the metal's uptake of water isn't counted as a step of its own", "lowest_path_found": [{"point": "the reactants' complex", "molecules": "SiYH₁₁O₉ + 2 H₂O", "free_energy_at_25_C_kJ_per_mol": {"ωB97M-V": -44.2, "PBE0-D3(BJ)": -35.9, "r²SCAN-D4": -47.0, "LC-ωPBE-D3(BJ)": -39.6, "ωB97M-V in C-PCM": -84.5}, "energy_without_thermal_terms_by_ωB97M-V_kJ_per_mol": -105.0, "centre": "Y6", "centre's_charge": 1.39, "centre's_neighbours": [{"atoms": "Y6–O5", "group": "O(Si), which leaves", "length_ang": 2.287, "bond_order": 0.42, "charge": -1.03, "hydrogen_bonds_accepted": 1}, {"atoms": "Y6–O7", "group": "OH", "length_ang": 2.123, "bond_order": 0.81, "charge": -0.9, "hydrogen_bonds_accepted": 0, "angle_from_the_leaving_atom": 167}, {"atoms": "Y6–O8", "group": "OH", "length_ang": 2.246, "bond_order": 0.51, "charge": -0.87, "hydrogen_bonds_accepted": 2, "angle_from_the_leaving_atom": 84}, {"atoms": "Y6–O9", "group": "OH₂", "length_ang": 2.407, "bond_order": 0.32, "charge": -0.7, "hydrogen_bonds_accepted": 0, "angle_from_the_leaving_atom": 78}, {"atoms": "Y6–O11", "group": "OH₂", "length_ang": 2.413, "bond_order": 0.31, "charge": -0.72, "hydrogen_bonds_accepted": 0, "angle_from_the_leaving_atom": 83}, {"atoms": "Y6–O12", "group": "OH₂", "length_ang": 2.396, "bond_order": 0.32, "charge": -0.72, "hydrogen_bonds_accepted": 0, "angle_from_the_leaving_atom": 90}]}, {"point": "saddle 1", "what": "Between the two ends of its descents, Y6–O5 breaks.", "unstable_mode_per_cm": "93i", "that_mode_mostly_changes": ["O5–Y6"], "free_energy_at_25_C_kJ_per_mol": {"ωB97M-V": -13.5, "PBE0-D3(BJ)": -6.4, "r²SCAN-D4": -20.8, "LC-ωPBE-D3(BJ)": -9.5, "ωB97M-V in C-PCM": -47.2}, "energy_without_thermal_terms_by_ωB97M-V_kJ_per_mol": -74.0, "centre": "Y6", "centre's_charge": 1.43, "centre's_neighbours": [{"atoms": "Y6–O5", "group": "O(Si), which leaves", "length_ang": 3.065, "bond_order": 0.11, "charge": -1.05, "hydrogen_bonds_accepted": 2}, {"atoms": "Y6–O7", "group": "OH", "length_ang": 2.2, "bond_order": 0.59, "charge": -0.9, "hydrogen_bonds_accepted": 1, "angle_from_the_leaving_atom": 78}, {"atoms": "Y6–O8", "group": "OH", "length_ang": 2.149, "bond_order": 0.75, "charge": -0.93, "hydrogen_bonds_accepted": 0, "angle_from_the_leaving_atom": 154}, {"atoms": "Y6–O9", "group": "OH₂", "length_ang": 2.408, "bond_order": 0.31, "charge": -0.71, "hydrogen_bonds_accepted": 0, "angle_from_the_leaving_atom": 71}, {"atoms": "Y6–O10", "group": "OH₂", "length_ang": 2.418, "bond_order": 0.31, "charge": -0.69, "hydrogen_bonds_accepted": 0, "angle_from_the_leaving_atom": 125}, {"atoms": "Y6–O11", "group": "OH₂", "length_ang": 2.401, "bond_order": 0.31, "charge": -0.73, "hydrogen_bonds_accepted": 0, "angle_from_the_leaving_atom": 78}, {"atoms": "Y6–O12", "group": "OH₂", "length_ang": 2.42, "bond_order": 0.28, "charge": -0.76, "hydrogen_bonds_accepted": 0, "angle_from_the_leaving_atom": 53}]}, {"point": "the products' complex", "molecules": "YH₁₀O₆⁺ + SiH₃O₄⁻ + H₂O", "free_energy_at_25_C_kJ_per_mol": {"ωB97M-V": -25.2, "PBE0-D3(BJ)": -20.6, "r²SCAN-D4": -32.5, "LC-ωPBE-D3(BJ)": -22.8, "ωB97M-V in C-PCM": -50.8}, "energy_without_thermal_terms_by_ωB97M-V_kJ_per_mol": -78.9, "centre": "Y6", "centre's_charge": 1.45, "centre's_neighbours": [{"atoms": "Y6–O5", "group": "OH(Si), which leaves", "length_ang": 4.11, "bond_order": 0, "charge": -0.97, "hydrogen_bonds_accepted": 0}, {"atoms": "Y6–O7", "group": "OH₂", "length_ang": 2.397, "bond_order": 0.32, "charge": -0.69, "hydrogen_bonds_accepted": 0}, {"atoms": "Y6–O8", "group": "OH", "length_ang": 2.127, "bond_order": 0.79, "charge": -0.92, "hydrogen_bonds_accepted": 0}, {"atoms": "Y6–O9", "group": "OH₂", "length_ang": 2.432, "bond_order": 0.28, "charge": -0.72, "hydrogen_bonds_accepted": 0}, {"atoms": "Y6–O10", "group": "OH", "length_ang": 2.204, "bond_order": 0.58, "charge": -0.91, "hydrogen_bonds_accepted": 1}, {"atoms": "Y6–O11", "group": "OH₂", "length_ang": 2.367, "bond_order": 0.34, "charge": -0.74, "hydrogen_bonds_accepted": 0}, {"atoms": "Y6–O12", "group": "OH₂", "length_ang": 2.397, "bond_order": 0.31, "charge": -0.74, "hydrogen_bonds_accepted": 0}], "imaginary_modes_counted_as_real_per_cm": ["13i"]}], "barrier": {"at_25_C_kJ_per_mol": {"ωB97M-V": 30.7, "PBE0-D3(BJ)": 29.5, "r²SCAN-D4": 26.2, "LC-ωPBE-D3(BJ)": 30.1, "ωB97M-V in C-PCM": 37.4}, "range_over_the_methods_kJ_per_mol": 11.2, "that_range_as_percent_of_ωB97M-V's_barrier": 36, "by_ωB97M-V_it_runs": "from the reactants' complex to saddle 1", "its_parts_by_ωB97M-V_kJ_per_mol": {"energy_in_a_vacuum": 80.7, "the_continuum": -49.6, "zero_point_energy": -3.6, "thermal_enthalpy": -1.9, "minus_T_times_entropy": 5.2}, "the_same_rise_by_the_structures'_B3LYP-D4_kJ_per_mol": 29.2}, "rates": [{"celsius": 25, "barrier_by_ωB97M-V_kJ_per_mol": 30.7, "log10_of_the_rate_per_second_in_pure_water": {"ωB97M-V": 7.4, "PBE0-D3(BJ)": 7.6, "r²SCAN-D4": 8.2, "LC-ωPBE-D3(BJ)": 7.5, "ωB97M-V in C-PCM": 6.2}}, {"celsius": 80, "barrier_by_ωB97M-V_kJ_per_mol": 31.4, "log10_of_the_rate_per_second_in_pure_water": {"ωB97M-V": 8.2, "PBE0-D3(BJ)": 8.4, "r²SCAN-D4": 8.9, "LC-ωPBE-D3(BJ)": 8.3, "ωB97M-V in C-PCM": 7.2}}, {"celsius": 160, "barrier_by_ωB97M-V_kJ_per_mol": 32.3, "log10_of_the_rate_per_second_in_pure_water": {"ωB97M-V": 9.1, "PBE0-D3(BJ)": 9.2, "r²SCAN-D4": 9.6, "LC-ωPBE-D3(BJ)": 9.1, "ωB97M-V in C-PCM": 8.3}}], "net_reaction": {"about": "That bond's reaction with the neutral reagent, between separate molecules in the continuum with no explicit water, each at 1 mol/L but for water, which is pure. Against eight measured equilibria, ωB97M-V's net reactions are 28 kJ/mol (109%) too favourable for the four in which HF replaces a borate's OH, and 6 (47%) off on average for the rest.", "smiles": "O + O[Si](O)(O)[O][Y]([OH])([OH])<-[OH2] >> O[Si](O)(O)O + [OH][Y]([OH])([OH])<-[OH2]", "free_energy_at_25_C_kJ_per_mol": {"ωB97M-V": 25.5, "PBE0-D3(BJ)": 27.6, "r²SCAN-D4": 26.9, "LC-ωPBE-D3(BJ)": 27.3, "CCSD(T)": 27.6, "ωB97M-V in C-PCM": 20.3}, "energy_without_thermal_terms_by_ωB97M-V_kJ_per_mol": 57.0}, "starts_in_the_search": 12137, "series": ["M(OH)₂(H₂O)–OSi(OH)₃, in which what changes is the element M", "Y(OH)₂(H₂O)–OSi(OH)₃ with each etchant"], "structures_ang": {"the separate cluster": ["O -0.874 2.195 -2.279", "Si -0.771 1.731 -0.690", "O -1.971 2.596 0.047", "O 0.621 2.290 -0.016", "O -0.886 0.142 -0.515", "Y 0.394 -1.366 0.345", "O 1.847 0.118 0.954", "O 1.223 -2.651 -1.124", "O -0.563 -2.593 2.127", "H -0.353 1.686 -2.916", "H -2.862 2.522 -0.324", "H 1.253 -2.605 -2.089", "H 2.797 0.045 0.791", "H 1.184 1.559 0.376", "H -0.768 -2.172 2.978", "H -0.272 -3.496 2.335"], "the reactants' complex": ["O 0.861 -0.645 -2.890", "Si 1.599 -0.666 -1.393", "O 2.411 0.740 -1.136", "O 2.704 -1.886 -1.493", "O 0.426 -0.864 -0.330", "Y -1.149 0.670 0.299", "O -2.818 1.972 0.459", "O 0.539 2.141 0.116", "O -1.516 0.501 -2.074", "O 1.696 1.858 2.478", "O -2.500 -1.290 0.699", "O -0.533 0.373 2.595", "O -0.516 -3.101 0.690", "H 1.383 -0.377 -3.661", "H 1.806 1.406 -0.688", "H 3.325 -1.991 -0.756", "H -3.608 2.509 0.351", "H 0.367 3.061 -0.128", "H -0.753 0.138 -2.581", "H -1.847 1.264 -2.572", "H 1.348 2.041 1.552", "H 2.522 1.368 2.350", "H -1.916 -2.092 0.776", "H -3.105 -1.309 1.456", "H 0.346 0.825 2.726", "H -0.422 -0.540 2.901", "H -0.592 -3.781 0.004", "H -0.056 -2.326 0.251"], "saddle 1": ["O 3.422 -1.269 -1.882", "Si 2.048 -0.464 -1.432", "O 0.969 -0.481 -2.720", "O 2.588 1.063 -1.185", "O 1.232 -1.073 -0.211", "Y -0.956 0.858 0.726", "O 0.546 2.249 -0.079", "O -2.851 1.861 0.577", "O -1.372 0.288 -1.576", "O -1.062 1.906 2.902", "O -1.960 -1.284 1.140", "O 0.769 -0.158 2.086", "O -0.529 -2.968 -0.314", "H 3.334 -2.207 -2.104", "H 1.253 -0.071 -3.551", "H 1.856 1.624 -0.759", "H 0.254 3.011 -0.600", "H -3.332 2.296 1.292", "H -0.589 -0.016 -2.104", "H -2.067 -0.370 -1.728", "H -0.262 1.998 3.443", "H -1.539 2.746 2.986", "H -1.505 -2.016 0.626", "H -2.903 -1.345 0.922", "H 1.439 0.437 2.454", "H 1.178 -0.592 1.258", "H 0.219 -2.284 -0.319", "H -0.178 -3.739 0.154"], "the products' complex": ["O -0.471 2.148 -0.998", "Si -1.974 1.693 -0.758", "O -3.130 2.809 -1.161", "O -2.107 1.359 0.887", "O -2.458 0.371 -1.596", "Y 0.975 -1.431 -0.230", "O 0.973 -3.160 1.431", "O 2.380 -2.667 -1.239", "O -0.312 -0.541 1.633", "O -1.001 -1.761 -1.150", "O 1.094 0.313 -1.826", "O 2.470 0.076 0.885", "O 1.269 2.447 0.938", "H 0.277 -3.240 2.102", "H -2.979 3.717 -0.862", "H -2.988 1.119 1.211", "H 1.272 -4.062 1.239", "H 2.899 -3.477 -1.173", "H 0.203 -0.195 2.377", "H -0.976 0.165 1.416", "H -1.558 -2.483 -0.827", "H -1.916 -0.473 -1.436", "H 0.846 0.067 -2.730", "H 0.461 1.083 -1.554", "H 2.063 0.994 0.942", "H 3.342 0.194 0.479", "H 0.790 2.572 1.771", "H 0.554 2.364 0.228"]}, "run_times": ["search by a learned potential (OrbMol-v2) plus a model of solvation (28 atoms): 854 s on 32 vCPUs (AMD EPYC).", "convergence of saddles, with the descents to their ends, by B3LYP-D4 in C-PCM water, in PySCF, 2 runs (28 atoms): 684 to 882 s each on 16 vCPUs (AMD EPYC).", "relaxation of the lowest candidates by B3LYP-D4 in C-PCM water, in PySCF, 2 runs (28 atoms): 563 to 693 s each on 16 vCPUs (AMD EPYC).", "search by a learned potential (OrbMol-v2) plus a model of solvation, 5 runs (12 to 28 atoms): 147 to 619 s each on 16 vCPUs (AMD EPYC).", "vibrations by B3LYP-D4 in C-PCM water, in PySCF, 3 runs (28 atoms): 602 to 774 s each on 32 vCPUs (AMD EPYC).", "def2-TZVPD single points in PySCF, in four functionals in SMD water, and in ωB97M-V also in C-PCM and a vacuum, 4 runs (28 atoms): 656 to 783 s each on 8 vCPUs (AMD EPYC, Intel Xeon).", "relaxation of the lowest candidates by B3LYP-D4 in C-PCM water, in PySCF (16 atoms): 356 s on 8 vCPUs (AMD EPYC).", "vibrations by B3LYP-D4 in C-PCM water, in PySCF (16 atoms): 320 s on 16 vCPUs (AMD EPYC).", "relaxation of the lowest candidates by B3LYP-D4 in C-PCM water, in PySCF, 4 runs (3 to 12 atoms): 17 to 149 s each on 4 vCPUs (AMD EPYC).", "vibrations by B3LYP-D4 in C-PCM water, in PySCF, 4 runs (3 to 12 atoms): 7 to 235 s each on 4 vCPUs (AMD EPYC, Intel Xeon).", "search by a learned potential (OrbMol-v2) plus a model of solvation, 3 runs (3 to 10 atoms): 10 to 288 s each on 4 vCPUs (AMD EPYC).", "def2-TZVPD single points in PySCF, in four functionals in SMD water, and in ωB97M-V also in C-PCM and a vacuum, 5 runs (3 to 16 atoms): 18 to 508 s each on 4 vCPUs (AMD EPYC, Intel Xeon)."]}